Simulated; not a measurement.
{"title": "SiF₄ leaving (*O)SiF₃, with a neighbour's F, on α-quartz SiO₂(0001) with 9.7 F per nm² (after 1 HF)", "sort": "elimination of a saturated product", "process": "chemical etching, by neutral molecules or atoms in a vacuum, with no ions, light or solvent", "equation": "(*O)SiF₃ + *Si–F → *O–*Si + SiF₄(g)", "notation": "A star marks an atom that is bound to the rest of the solid, a dot a dangling bond, and (g) one molecule or atom in the gas.", "surface": "α-quartz SiO₂(0001) with 9.7 F per nm². The surface had already been through (*O)₂SiF₂ + HF(g) → (*O)SiF₃ + *OH. Each earlier step gave the lowest such product that a search found, whatever its barrier.", "series": [{"series": "A surface atom takes a neighbour's end group (the atom's end groups: F₃; the atom's bonds to the solid: 1; the earlier steps: 1 × HF; the group that moves: F)", "what_changes": "the surface and its site", "here": "α-quartz SiO₂(0001) with 9.7 F per nm²; site 1; (*O)SiF₃"}], "method": {"slab": "The slab was cut from the bulk crystal, with five planes of Si. Its lowest layers are held at the bulk's places, and their cut bonds are capped with OH. Its top was annealed with the learned potential PET-MAD-S 1.6, and r²SCAN+rVV10 then chose among several forms. For this record DFT relaxed all but the 56 held atoms of the slab's 135 (Si₃₅H₁₅O₇₀F₁₅), in a periodic cell of 12.88 by 12.88 Å at 120° (1.44 nm²) that is 25 Å high. The cell's sides and the held atoms' places were set beforehand, with our DFT code, another plane-wave PAW code.", "dft": "Plane-wave PAW DFT in VASP 6.6.1, with a cutoff of 500 eV, the Γ point alone, Gaussian smearing of 0.01 eV and a dipole correction. Each gas is one molecule in a box, at the same cutoff. The PAW datasets are VASP's F_GW_new, H_GW, O_GW_new and Si, whose projectors are applied in real space on slabs. Structures were converged on r²SCAN+rVV10's own forces, to 0.03 eV/Å unless a doubt says otherwise, by our optimiser, in which a learned potential only chooses the next point. Each energy is then a single point from a fresh start, with its total moment held at a whole number. Where a closed shell on a slab had orbitals that polarise easily, or a narrow gap, a start with opposed moments was tried too, and a triplet if that won, if the gap was narrow or, in r²SCAN+rVV10, if one atom had filled and empty levels close together. A molecule with a small gap was tried at other total moments. Other methods began from r²SCAN+rVV10's moments, and on a slab kept an open shell's total. The lowest state is given, and that search can miss a lower one. The values in HSE06-D3(BJ), rev-vdW-DF2 and RPBE are such single points on r²SCAN+rVV10's structures, and not those methods' own minima or saddles. RPBE has no dispersion term, so can put a state that dispersion binds, as it does a large adsorbed molecule, far too high. Short launches in RPBE start each run, seed its spins, and print the charges of r²SCAN+rVV10's orbitals, which they then hold still. Their energies and forces, of which VASP can warn, aren't used. HSE06's exact exchange is on VASP's coarser grid (PRECFOCK = Fast), which by an estimate puts about 1% of such cases off by 0.02 to 0.05 eV, or over 10% of a small value.", "search": "Paths were searched with the potential PET-MAD (PET-MAD-S 1.6, learned from r²SCAN without spin), with D3(BJ) added. From 4 choices of reacting atoms it relaxed 107 poses with the bonds half made, tried to climb from 13 of them to saddles, and drove the bonds from 10 other starts, and found 10 paths, repeats included. 4 of the lowest paths were then tried in DFT. The record gives the lowest, preferring those without side reactions. Each saddle has a negative curvature in DFT, and was followed down on both sides. A lower path, or another reaction altogether, may exist. Beside those counts, a second search from 26 new starts, with another learned potential, offered DFT one further path. The path that is given came from it. The lowest product was also sought by a second search, from new starts.", "clusters": "A value “on a cluster” is the slab's in HSE06-D3(BJ), plus the named method's less HSE06-D3(BJ)'s on H3F5O5Si3, which is cut from each structure around the reacting atoms, with H on its 3 cut bonds. A gas is its own cluster. Those runs are PySCF's, all-electron and scalar-relativistic (X2C), with density fitting and no counterpoise correction. The functionals are in x2c-TZVPPall with added diffuse functions, and the VV10 and rVV10 terms are evaluated on densities that were converged without them. Whatever the cluster leaves out, such as most of a molecule's binding by dispersion, stays the hybrid's. As a test of the cut, the change from r²SCAN+rVV10 to HSE06-D3(BJ) in the barrier differs by 0.03 eV between cluster and slab, or 1% of that value. In six steps of deposition, ωB97M-V's values on a cluster lay a mean 0.07 eV (6%) from its values on the whole slab in our DFT code, mostly binding more, and 0.19 eV (25%) for one adsorption.", "zero_point_terms": "They are harmonic, from the vibrations of 11 atoms at and around the reacting bonds, with all the others held. DFT's are from central differences of 0.03 Å, which soften the turning of an X–H, so that a free H₂'s or HF's reads up to about 200i cm⁻¹. "}, "known_errors": ["Against seven measured activation energies of eliminations from silanes, halodisilanes and germanes in the gas, r²SCAN+rVV10 with zero-point terms was off by 0.18 eV on average (8%), and missed our mark on the changes between like reactions (0.28 eV off, or about 100% of their mean size). On those molecules ωB97M-V (7%) and CCSD(T) (5%) met our marks. Taking SiF₂, SiCl₂, GeCl₂ or GeBr₂ out of a whole dimer on a perfect (100) terrace needed about twice the energy that their measured desorption temperatures imply (2.1 eV or 93% more, for an assumed prefactor of 10¹⁴ per second), which missed our mark, so a real face probably loses them by another route. These checks, and any counts of repeated searches, are from calculations in our DFT code, another code. The quickest 26 of 28 steps that were searched afresh in both codes had the same sort of outcome, though in one a search found only a part of the path. Their r²SCAN+rVV10 barriers and other energies differed by a mean 0.018 eV (under 2%), and by at most 0.05 eV but for two reaction energies (0.13 and 0.28 eV), whose searches probably found different products. The other 2 weren't compared.", "In a random 44 steps with a whole barrier, a harder search from another seed moved that by a mean 0.04 eV (3%), and lowered no highest saddle by over 0.05 eV, but in two it found only a barrier 0.3 or 0.5 eV (5 or 48%) higher. Of eight with a partial or stray path, it lowered one by 1.05 eV (75% of those barriers' mean). Of 11 with no barrier, it gave a saddle in one. ", "Energies are electronic ones, extrapolated to no smearing, with no zero-point, thermal or entropy terms and no spin–orbit coupling. They hold for this slab and coverage, and the slab's size wasn't varied for this case.", "A surface that earlier steps prepared may not be in its lowest form. "], "reacting_bonds": {"mechanism_searched": "The reacting Si atom takes F from a nearby atom, and leaves. The two atoms that lose a bond are free to join.", "site_and_mechanism": "from a nearby atom", "bonds_to_form": ["Si85–F129"], "bonds_to_break": ["Si88–F129", "Si85–O78"], "pairs_that_the_search_drew_together": ["Si88–O78"]}, "outcome": "One saddle was found on the path.", "values": [{"quantity": "barrier", "definition": "The energy of the saddle less that of the surface before the step.", "eV": {"r²SCAN+rVV10": 3.0, "HSE06-D3(BJ)": 3.04, "rev-vdW-DF2": 2.84, "RPBE": 2.99, "ωB97M-V on a cluster": 2.98}, "agreement": "The slab's 3 methods with dispersion span 0.20 eV, or 7% of r²SCAN+rVV10's value.", "zero_point_term_to_add_eV": {"r²SCAN+rVV10": -0.01}}, {"quantity": "reverse barrier", "definition": "The energy of the saddle less that of the path's end.", "eV": {"r²SCAN+rVV10": 0.63, "HSE06-D3(BJ)": 0.77, "rev-vdW-DF2": 0.73, "RPBE": 1.2, "ωB97M-V on a cluster": 0.68}, "agreement": "The slab's 3 methods with dispersion span 0.14 eV, or 22% of r²SCAN+rVV10's value.", "zero_point_term_to_add_eV": {"r²SCAN+rVV10": 0.01}}, {"quantity": "reaction energy", "definition": "The energy of the products apart less that of the surface before the step. It's negative where the step releases energy. The surface after was relaxed from this path's end, and may not be in its lowest form.", "eV": {"r²SCAN+rVV10": 2.8, "HSE06-D3(BJ)": 2.65, "rev-vdW-DF2": 2.45, "RPBE": 1.65, "ωB97M-V on a cluster": 2.67}, "agreement": "The slab's 3 methods with dispersion agree on the sign, and span 0.35 eV, or 12% of r²SCAN+rVV10's value. RPBE, without dispersion, has the same sign as r²SCAN+rVV10.", "zero_point_term_to_add_eV": {"r²SCAN+rVV10": -0.04}}, {"quantity": "reaction energy to the lowest product found", "definition": "The energy with the F taken from Si87 in place of Si88, to the lowest product of a separate search over sites and conformers, which a learned potential proposed and DFT relaxed. No path to that product was calculated. This case's series take this value. Its route or site: from a nearby atom. In it O78 is bonded to Si66 and Si87; Si87 is bonded to F128, O72, O80 and O78.", "eV": {"r²SCAN+rVV10": 2.21, "HSE06-D3(BJ)": 2.09, "rev-vdW-DF2": 1.93, "RPBE": 1.12}, "agreement": "The slab's 3 methods with dispersion agree on the sign, and span 0.28 eV, or 13% of r²SCAN+rVV10's value. RPBE, without dispersion, has the same sign as r²SCAN+rVV10."}, {"quantity": "reaction energy before anything leaves", "definition": "The energy of the path's end less that of the surface before the step.", "eV": {"r²SCAN+rVV10": 2.37, "HSE06-D3(BJ)": 2.27, "rev-vdW-DF2": 2.11, "RPBE": 1.79, "ωB97M-V on a cluster": 2.3}, "agreement": "The slab's 3 methods with dispersion agree on the sign, and span 0.26 eV, or 11% of r²SCAN+rVV10's value. RPBE, without dispersion, has the same sign as r²SCAN+rVV10.", "zero_point_term_to_add_eV": {"r²SCAN+rVV10": -0.02}}, {"quantity": "desorption energy of what leaves", "definition": "The energy of the products apart less that of the path's end. It includes the surface's relaxation afterwards, and no barrier to it was searched for. In r²SCAN+rVV10 its surface after the step lies 0.59 eV above the lowest product found, so a better way to the gas may need up to that much less.", "eV": {"r²SCAN+rVV10": 0.43, "HSE06-D3(BJ)": 0.38, "rev-vdW-DF2": 0.34, "RPBE": -0.13, "ωB97M-V on a cluster": 0.37}, "agreement": "The slab's 3 methods with dispersion agree on the sign, and span 0.09 eV, or 21% of r²SCAN+rVV10's value. RPBE, without dispersion, has the opposite sign to r²SCAN+rVV10.", "zero_point_term_to_add_eV": {"r²SCAN+rVV10": -0.02}}], "rate_constants": {"about": "log₁₀ of rates in s⁻¹ over one saddle at one site, by harmonic transition-state theory. Each takes its method's energies, and r²SCAN+rVV10's quantum vibrations of the atoms that the zero-point terms cover, with those under 50 cm⁻¹ raised to that. The spread is that of the methods with dispersion. It isn't the whole error, since tunnelling, other paths, anharmonic motion and the other atoms' entropy are left out. None is given where a barrier is too low for the theory, or from a molecule that the method binds by under 3kT. They haven't been checked against measurements, and aren't rates of growth or etching.", "tables": [{"of": "From the surface before the step over the saddle.", "rates": [{"celsius": 25, "log10_per_second": {"r²SCAN+rVV10": -38.8, "HSE06-D3(BJ)": -39.5, "rev-vdW-DF2": -36.2, "RPBE": -38.6, "ωB97M-V on a cluster": -38.5}, "spread_in_decades": 3.3}, {"celsius": 250, "log10_per_second": {"r²SCAN+rVV10": -17.2, "HSE06-D3(BJ)": -17.6, "rev-vdW-DF2": -15.7, "RPBE": -17.1, "ωB97M-V on a cluster": -17.0}, "spread_in_decades": 1.9}, {"celsius": 600, "log10_per_second": {"r²SCAN+rVV10": -5.7, "HSE06-D3(BJ)": -5.9, "rev-vdW-DF2": -4.8, "RPBE": -5.6, "ωB97M-V on a cluster": -5.6}, "spread_in_decades": 1.1}]}, {"of": "Backwards from the path's end over the saddle.", "rates": [{"celsius": 25, "log10_per_second": {"r²SCAN+rVV10": 0.2, "HSE06-D3(BJ)": -2.1, "rev-vdW-DF2": -1.5, "RPBE": null, "ωB97M-V on a cluster": -0.7}, "spread_in_decades": 2.3}, {"celsius": 250, "log10_per_second": {"r²SCAN+rVV10": 4.7, "HSE06-D3(BJ)": 3.4, "rev-vdW-DF2": 3.7, "RPBE": null, "ωB97M-V on a cluster": 4.2}, "spread_in_decades": 1.3}, {"celsius": 600, "log10_per_second": {"r²SCAN+rVV10": 7.1, "HSE06-D3(BJ)": 6.3, "rev-vdW-DF2": 6.5, "RPBE": null, "ωB97M-V on a cluster": 6.8}, "spread_in_decades": 0.8}]}]}, "states": {"about": "All of these are r²SCAN+rVV10's, unless a key names another method. An atom's number is its place in the cell, and a bonded neighbour is any atom within about 1.3 times the sum of the covalent radii, which at a saddle can be a mere contact. Energies count from the surface before the step, with any arriving gas far away. An imaginary wavenumber is from DFT's curvature along a direction that the optimiser's model gave, so its size is roughly a lower limit. A slab's gap and edges are those of the whole thin slab at its k-points, surface states and underside included, so they aren't the material's own. Where a molecule has no bound empty level, its LUMO is a state of its box. The dipole is the whole cell's, and is positive where its positive end is on top. Bader's charges are from VASP's smooth valence density, in basins that critic2 found, and in tests lay up to 0.23 e from those of our DFT code (about 6% of Si's, and 10% of H's). ", "in_order": [{"state": "the surface before the step", "is": "a minimum", "energy_eV": 0.0, "lengths_Å": {"Si85–F129": 3.67, "Si88–F129": 1.58, "Si85–O78": 1.59, "Si88–O78": 3.28}, "bonded_neighbours_Å": {"O78": "Si85 1.59, Si66 1.61", "Si85": "F133 1.56, F134 1.57, F120 1.58, O78 1.59", "Si88": "F123 1.56, F129 1.58, O81 1.60, O73 1.61", "F129": "Si88 1.58"}, "bader_charges_e": {"O78": -1.62, "Si85": 3.29, "Si88": 3.27, "F129": -0.84}, "gap_eV": {"r²SCAN+rVV10": 6.56, "HSE06-D3(BJ)": 7.74}, "band_edges_from_the_vacuum_eV": {"r²SCAN+rVV10": {"highest_filled": -9.24, "lowest_empty": -2.67}, "HSE06-D3(BJ)": {"highest_filled": -10.19, "lowest_empty": -2.46}}, "dipole_e_Å": -0.73, "angles_deg": {"Si85–O78–Si66": 168}}, {"state": "the path's start", "is": "a minimum", "energy_eV": 0.0, "lengths_Å": {"Si85–F129": 3.65, "Si88–F129": 1.58, "Si85–O78": 1.59, "Si88–O78": 3.28}}, {"state": "the saddle", "is": "a saddle", "energy_eV": 3.0, "lengths_Å": {"Si85–F129": 1.71, "Si88–F129": 2.0, "Si85–O78": 1.96, "Si88–O78": 1.75}, "angles_deg": {"Si88–F129–Si85": 103, "O78–Si85–F129": 73}, "bonded_neighbours_Å": {"O78": "Si66 1.69, Si88 1.75, Si85 1.96", "Si85": "F120 1.57, F133 1.58, F134 1.58, F129 1.71, O78 1.96", "Si88": "F123 1.57, F129 2.00, O81 1.62, O73 1.67, O78 1.75", "F129": "Si85 1.71, Si88 2.00"}, "bader_charges_e": {"O78": -1.62, "Si85": 3.3, "Si88": 3.25, "F129": -0.85}, "gap_eV": {"r²SCAN+rVV10": 6.49, "HSE06-D3(BJ)": 7.67}, "dipole_e_Å": -0.87}, {"state": "the path's end", "is": "a minimum", "energy_eV": 2.37, "lengths_Å": {"Si85–F129": 1.55, "Si88–F129": 3.76, "Si85–O78": 3.44, "Si88–O78": 1.67}, "bonded_neighbours_Å": {"O78": "Si88 1.67, Si66 1.67", "Si85": "F129 1.55, F133 1.56, F134 1.56, F120 1.57", "Si88": "F123 1.56, O81 1.62, O73 1.65, O78 1.67", "F129": "Si85 1.55"}, "bader_charges_e": {"O78": -1.59, "Si85": 3.29, "Si88": 3.23, "F129": -0.82}, "gap_eV": {"r²SCAN+rVV10": 6.46, "HSE06-D3(BJ)": 7.64}, "dipole_e_Å": -0.54}, {"state": "the surface after the step", "is": "a minimum", "lengths_Å": {"Si88–O78": 1.66}, "bonded_neighbours_Å": {"O78": "Si88 1.66, Si66 1.67", "Si88": "F123 1.56, O81 1.62, O73 1.65, O78 1.66"}, "bader_charges_e": {"O78": -1.59, "Si88": 3.23}, "gap_eV": {"r²SCAN+rVV10": 6.45, "HSE06-D3(BJ)": 7.61}, "band_edges_from_the_vacuum_eV": {"r²SCAN+rVV10": {"highest_filled": -9.01, "lowest_empty": -2.57}, "HSE06-D3(BJ)": {"highest_filled": -9.95, "lowest_empty": -2.34}}, "dipole_e_Å": -0.6}, {"state": "the leaving gas", "is": "a molecule of SiF₄", "lengths_Å": {"Si85–F129": 1.56}, "bonded_neighbours_Å": {"Si85": "F120 1.56, F129 1.56, F133 1.56, F134 1.56", "F129": "Si85 1.56"}, "bader_charges_e": {"Si85": 3.3, "F129": -0.82}, "homo_lumo_gap_eV": {"r²SCAN+rVV10": 10.52, "HSE06-D3(BJ)": 11.53}}]}, "structures": {"about": "Positions in Å of the reacting groups and the atoms that hold them, with the vacuum along +z. The minima and saddles are r²SCAN+rVV10's. The slab is periodic in its plane, so two bonded atoms may be printed a cell apart.", "the path's start": "Si66 -2.30 12.14 12.49; O73 -1.32 13.31 13.02; O78 -2.56 11.17 13.75; O81 0.99 14.34 13.70; Si85 -2.97 10.50 15.13; Si88 -0.24 13.44 14.21; F120 -2.07 11.03 16.30; F123 -0.91 14.06 15.47; F129 0.31 12.03 14.62; F133 -2.84 8.95 15.03; F134 -4.46 10.84 15.53", "the saddle": "Si66 -2.26 12.47 12.31; O73 -1.54 13.91 12.51; O78 -1.75 12.11 13.88; O81 0.68 14.04 13.68; Si85 -1.61 11.33 15.68; Si88 -0.85 13.61 14.01; F120 -2.86 12.14 16.15; F123 -1.53 14.49 15.10; F129 -0.26 12.38 15.47; F133 -1.01 10.78 17.03; F134 -2.00 9.97 14.97", "the path's end": "Si66 -2.22 12.47 12.31; O73 -1.71 14.04 12.56; O78 -1.49 12.05 13.76; O81 0.65 14.01 13.60; Si85 -3.07 10.11 16.12; Si88 -0.88 13.60 13.91; F120 -4.36 10.90 15.68; F123 -1.30 14.18 15.30; F129 -1.96 11.12 16.53; F133 -3.42 9.20 17.33; F134 -2.63 9.22 14.91"}, "notes_on_the_results": {"doubts": ["Its highest filled level lies at its back."]}, "run_times": ["search for the lowest product with the learned potential PET-MAD and D3(BJ), 2 runs (135 atoms): 502 to 843 s each on 16 vCPUs (AMD EPYC).", "relaxations with the learned potential PET-MAD and D3(BJ) (135 atoms): 573 s on 8 vCPUs (AMD EPYC).", "search for the step's paths with the learned potential PET-MAD and D3(BJ) (135 atoms): 4,588 s on 16 vCPUs (AMD EPYC).", "starts for a second search with the learned potential PET-MAD and D3(BJ) (135 atoms): 826 s on 8 vCPUs (AMD EPYC).", "searches for saddles and their ends with a learned potential, and not DFT (135 atoms): 72 s on one shared H100.", "single points on a second search's paths with the learned potential PET-MAD and D3(BJ) (135 atoms): 73 s on 4 vCPUs (AMD EPYC).", "first guesses at the step's saddles with the learned potential PET-MAD and D3(BJ) (135 atoms): 693 s on 16 vCPUs (AMD EPYC).", "relaxations with a learned potential, and not DFT (130 atoms): 13 s on one shared H100.", "checks of the proposed structures with the learned potential PET-MAD and D3(BJ) (135 atoms): 37 s on 8 vCPUs (Intel Xeon).", "single points of a molecule or a capped cluster in HSE06-D3(BJ), ωB97M-V, r²SCAN+rVV10, in a triple-zeta basis, in PySCF, 3 runs (16 atoms): 125 to 149 s each on 16 vCPUs (Intel Xeon).", "single points of a molecule or a capped cluster in HSE06-D3(BJ), ωB97M-V, r²SCAN+rVV10, in a triple-zeta basis, in PySCF, 2 runs (5 to 11 atoms): 28 to 70 s each on 8 vCPUs (AMD EPYC)."]}